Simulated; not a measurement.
{"series": "A molecule breaks one of a surface atom's bonds (the etchant: HF; the proton's relay: none; the surface: α-cristobalite SiO₂(101) with 4.9 single silanols per nm²; the site: 1; the bond: to *O (a back bond); the atom's end groups: F; the atom's bonds to the solid: 3)", "what_changes": "the strain, in %", "about": "These values are gathered from the members' own records, and the series may have further members that aren't given here. A pair of members is compared in the methods that have both. The methods disagree on it if two put it in opposite orders, each by more than any stated margin, and it's otherwise too close to tell if one is within that margin. Signs are counted likewise. A percentage is null where the mean size is within the margin. Agreement between methods doesn't show that they're right.", "quantities": [{"quantity": "the barrier from the lowest earlier minimum on the surface to the saddle, in eV", "methods_and_checks": ["Plane-wave PAW DFT on slabs in VASP 6.6.1, with no zero-point terms. A learned potential proposed the structures, r²SCAN+rVV10 converged them, and any other method is a single point on those. Where 17 saddles from the same search were set against experiments, mostly for small molecules on silicon and metals, r²SCAN+rVV10's energy from the gas was off by 0.38 eV on average (70% of their mean size), and too low in 16. Against seven measured activation energies of eliminations from silanes, halodisilanes and germanes in the gas, r²SCAN+rVV10 with zero-point terms was off by 0.18 eV on average (8%), and missed our mark on the changes between like reactions (0.28 eV off, or about 100% of their mean size). On those molecules ωB97M-V (7%) and CCSD(T) (5%) met our marks. The highest step of one atom's removal didn't predict the measured activation energies of eight whole etches of Si and SiO₂, and missed our mark. Three of those, all by halogens or their atoms, had a stage for which no path to a stable product was found, and the other five were off by 0.8 eV on average (about 80%). These checks, and any counts of repeated searches, are from calculations in our DFT code, another code. The quickest 26 of 28 steps that were searched afresh in both codes had the same sort of outcome, though in one a search found only a part of the path. Their r²SCAN+rVV10 barriers and other energies differed by a mean 0.018 eV (under 2%), and by at most 0.05 eV but for two reaction energies (0.13 and 0.28 eV), whose searches probably found different products. The other 2 weren't compared. RPBE has no dispersion term, so can put a state that dispersion binds, as it does a large adsorbed molecule, far too high. The methods' agreement is therefore also counted without it. A value “on a cluster” is a hybrid's on the slab, corrected to the named method on a cluster that is cut from it, and so isn't independent of that hybrid's."], "members": [{"member": "-4", "r²SCAN+rVV10": 1.62, "CCSD(T) on a cluster": 1.85, "HSE06-D3(BJ)": 1.73, "rev-vdW-DF2": 1.58, "RPBE": 1.73, "ωB97M-V on a cluster": 1.73}, {"member": "-2", "note": "Its own record lists a doubt. DFT also followed a path whose top lies 0.10 eV lower. It was passed over for a side reaction or for its product, so there may be an easier way.", "r²SCAN+rVV10": 1.63, "CCSD(T) on a cluster": 1.85, "HSE06-D3(BJ)": 1.73, "rev-vdW-DF2": 1.59, "RPBE": 1.72, "ωB97M-V on a cluster": 1.73}, {"member": "2", "note": "Its own record lists a doubt.", "r²SCAN+rVV10": 1.53, "CCSD(T) on a cluster": 1.77, "HSE06-D3(BJ)": 1.63, "rev-vdW-DF2": 1.46, "RPBE": 1.54, "ωB97M-V on a cluster": 1.64}, {"member": "4", "note": "Its own record lists a doubt.", "r²SCAN+rVV10": 1.58, "CCSD(T) on a cluster": 1.81, "HSE06-D3(BJ)": 1.67, "rev-vdW-DF2": 1.51, "RPBE": 1.59, "ωB97M-V on a cluster": 1.68}], "agreement": {"margin": 0.03, "all methods but CCSD(T) on a cluster and RPBE and ωB97M-V on a cluster": {"on_each_member's_sign": {"agree": 4, "disagree": 0}, "on_each_pair's_order": {"agree": 5, "disagree": 0, "too_close_to_tell": 1}}, "all methods": {"on_each_member's_sign": {"agree": 4, "disagree": 0}, "on_each_pair's_order": {"agree": 5, "disagree": 0, "too_close_to_tell": 1}}, "HSE06-D3(BJ) against r²SCAN+rVV10": {"on_each_member's_sign": {"agree": 4, "disagree": 0}, "on_each_pair's_order": {"agree": 5, "disagree": 0, "too_close_to_tell": 1}, "mean_difference": 0.1, "mean_absolute_difference_as_percent_of_the_mean_size": 6.3, "mean_absolute_difference_in_changes_between_members_as_percent_of_their_mean_size": 17.6}, "rev-vdW-DF2 against r²SCAN+rVV10": {"on_each_member's_sign": {"agree": 4, "disagree": 0}, "on_each_pair's_order": {"agree": 5, "disagree": 0, "too_close_to_tell": 1}, "mean_difference": -0.055, "mean_absolute_difference_as_percent_of_the_mean_size": 3.5, "mean_absolute_difference_in_changes_between_members_as_percent_of_their_mean_size": 35.3}, "CCSD(T) on a cluster against r²SCAN+rVV10": {"on_each_member's_sign": {"agree": 4, "disagree": 0}, "on_each_pair's_order": {"agree": 5, "disagree": 0, "too_close_to_tell": 1}, "mean_difference": 0.23, "mean_absolute_difference_as_percent_of_the_mean_size": 14.5, "mean_absolute_difference_in_changes_between_members_as_percent_of_their_mean_size": 17.6}, "RPBE against r²SCAN+rVV10": {"on_each_member's_sign": {"agree": 4, "disagree": 0}, "on_each_pair's_order": {"agree": 5, "disagree": 0, "too_close_to_tell": 1}, "mean_difference": 0.055, "mean_absolute_difference_as_percent_of_the_mean_size": 3.5, "mean_absolute_difference_in_changes_between_members_as_percent_of_their_mean_size": 111.8}, "ωB97M-V on a cluster against r²SCAN+rVV10": {"on_each_member's_sign": {"agree": 4, "disagree": 0}, "on_each_pair's_order": {"agree": 5, "disagree": 0, "too_close_to_tell": 1}, "mean_difference": 0.105, "mean_absolute_difference_as_percent_of_the_mean_size": 6.6, "mean_absolute_difference_in_changes_between_members_as_percent_of_their_mean_size": 11.8}}}, {"quantity": "the largest rise on the whole way from the reactants to the products, any desorption included, in eV", "methods_and_checks": ["Plane-wave PAW DFT on slabs in VASP 6.6.1, with no zero-point terms. A learned potential proposed the structures, r²SCAN+rVV10 converged them, and any other method is a single point on those. Where 17 saddles from the same search were set against experiments, mostly for small molecules on silicon and metals, r²SCAN+rVV10's energy from the gas was off by 0.38 eV on average (70% of their mean size), and too low in 16. Against seven measured activation energies of eliminations from silanes, halodisilanes and germanes in the gas, r²SCAN+rVV10 with zero-point terms was off by 0.18 eV on average (8%), and missed our mark on the changes between like reactions (0.28 eV off, or about 100% of their mean size). On those molecules ωB97M-V (7%) and CCSD(T) (5%) met our marks. The highest step of one atom's removal didn't predict the measured activation energies of eight whole etches of Si and SiO₂, and missed our mark. Three of those, all by halogens or their atoms, had a stage for which no path to a stable product was found, and the other five were off by 0.8 eV on average (about 80%). These checks, and any counts of repeated searches, are from calculations in our DFT code, another code. The quickest 26 of 28 steps that were searched afresh in both codes had the same sort of outcome, though in one a search found only a part of the path. Their r²SCAN+rVV10 barriers and other energies differed by a mean 0.018 eV (under 2%), and by at most 0.05 eV but for two reaction energies (0.13 and 0.28 eV), whose searches probably found different products. The other 2 weren't compared. RPBE has no dispersion term, so can put a state that dispersion binds, as it does a large adsorbed molecule, far too high. The methods' agreement is therefore also counted without it. A value “on a cluster” is a hybrid's on the slab, corrected to the named method on a cluster that is cut from it, and so isn't independent of that hybrid's."], "members": [{"member": "-4", "r²SCAN+rVV10": 1.62, "CCSD(T) on a cluster": 1.85, "HSE06-D3(BJ)": 1.73, "rev-vdW-DF2": 1.58, "RPBE": 1.73, "ωB97M-V on a cluster": 1.73}, {"member": "-2", "note": "Its own record lists a doubt.", "r²SCAN+rVV10": 1.63, "CCSD(T) on a cluster": 1.85, "HSE06-D3(BJ)": 1.73, "rev-vdW-DF2": 1.59, "RPBE": 1.72, "ωB97M-V on a cluster": 1.73}, {"member": "2", "note": "Its own record lists a doubt.", "r²SCAN+rVV10": 1.53, "CCSD(T) on a cluster": 1.77, "HSE06-D3(BJ)": 1.63, "rev-vdW-DF2": 1.46, "RPBE": 1.54, "ωB97M-V on a cluster": 1.64}, {"member": "4", "note": "Its own record lists a doubt.", "r²SCAN+rVV10": 1.58, "CCSD(T) on a cluster": 1.81, "HSE06-D3(BJ)": 1.67, "rev-vdW-DF2": 1.51, "RPBE": 1.59, "ωB97M-V on a cluster": 1.68}], "agreement": {"margin": 0.03, "all methods but CCSD(T) on a cluster and RPBE and ωB97M-V on a cluster": {"on_each_member's_sign": {"agree": 4, "disagree": 0}, "on_each_pair's_order": {"agree": 5, "disagree": 0, "too_close_to_tell": 1}}, "all methods": {"on_each_member's_sign": {"agree": 4, "disagree": 0}, "on_each_pair's_order": {"agree": 5, "disagree": 0, "too_close_to_tell": 1}}, "HSE06-D3(BJ) against r²SCAN+rVV10": {"on_each_member's_sign": {"agree": 4, "disagree": 0}, "on_each_pair's_order": {"agree": 5, "disagree": 0, "too_close_to_tell": 1}, "mean_difference": 0.1, "mean_absolute_difference_as_percent_of_the_mean_size": 6.3, "mean_absolute_difference_in_changes_between_members_as_percent_of_their_mean_size": 17.6}, "rev-vdW-DF2 against r²SCAN+rVV10": {"on_each_member's_sign": {"agree": 4, "disagree": 0}, "on_each_pair's_order": {"agree": 5, "disagree": 0, "too_close_to_tell": 1}, "mean_difference": -0.055, "mean_absolute_difference_as_percent_of_the_mean_size": 3.5, "mean_absolute_difference_in_changes_between_members_as_percent_of_their_mean_size": 35.3}, "CCSD(T) on a cluster against r²SCAN+rVV10": {"on_each_member's_sign": {"agree": 4, "disagree": 0}, "on_each_pair's_order": {"agree": 5, "disagree": 0, "too_close_to_tell": 1}, "mean_difference": 0.23, "mean_absolute_difference_as_percent_of_the_mean_size": 14.5, "mean_absolute_difference_in_changes_between_members_as_percent_of_their_mean_size": 17.6}, "RPBE against r²SCAN+rVV10": {"on_each_member's_sign": {"agree": 4, "disagree": 0}, "on_each_pair's_order": {"agree": 5, "disagree": 0, "too_close_to_tell": 1}, "mean_difference": 0.055, "mean_absolute_difference_as_percent_of_the_mean_size": 3.5, "mean_absolute_difference_in_changes_between_members_as_percent_of_their_mean_size": 111.8}, "ωB97M-V on a cluster against r²SCAN+rVV10": {"on_each_member's_sign": {"agree": 4, "disagree": 0}, "on_each_pair's_order": {"agree": 5, "disagree": 0, "too_close_to_tell": 1}, "mean_difference": 0.105, "mean_absolute_difference_as_percent_of_the_mean_size": 6.6, "mean_absolute_difference_in_changes_between_members_as_percent_of_their_mean_size": 11.8}}}, {"quantity": "the saddle's energy from the gas, in eV", "methods_and_checks": ["Plane-wave PAW DFT on slabs in VASP 6.6.1, with no zero-point terms. A learned potential proposed the structures, r²SCAN+rVV10 converged them, and any other method is a single point on those. Where 17 saddles from the same search were set against experiments, mostly for small molecules on silicon and metals, r²SCAN+rVV10's energy from the gas was off by 0.38 eV on average (70% of their mean size), and too low in 16. Against seven measured activation energies of eliminations from silanes, halodisilanes and germanes in the gas, r²SCAN+rVV10 with zero-point terms was off by 0.18 eV on average (8%), and missed our mark on the changes between like reactions (0.28 eV off, or about 100% of their mean size). On those molecules ωB97M-V (7%) and CCSD(T) (5%) met our marks. The highest step of one atom's removal didn't predict the measured activation energies of eight whole etches of Si and SiO₂, and missed our mark. Three of those, all by halogens or their atoms, had a stage for which no path to a stable product was found, and the other five were off by 0.8 eV on average (about 80%). These checks, and any counts of repeated searches, are from calculations in our DFT code, another code. The quickest 26 of 28 steps that were searched afresh in both codes had the same sort of outcome, though in one a search found only a part of the path. Their r²SCAN+rVV10 barriers and other energies differed by a mean 0.018 eV (under 2%), and by at most 0.05 eV but for two reaction energies (0.13 and 0.28 eV), whose searches probably found different products. The other 2 weren't compared. RPBE has no dispersion term, so can put a state that dispersion binds, as it does a large adsorbed molecule, far too high. The methods' agreement is therefore also counted without it. A value “on a cluster” is a hybrid's on the slab, corrected to the named method on a cluster that is cut from it, and so isn't independent of that hybrid's."]}, {"quantity": "the adsorption energy, in eV", "methods_and_checks": ["Plane-wave PAW DFT on slabs in VASP 6.6.1, with no zero-point terms. A learned potential proposed the structures, r²SCAN+rVV10 converged them, and any other method is a single point on those. Where 17 saddles from the same search were set against experiments, mostly for small molecules on silicon and metals, r²SCAN+rVV10's energy from the gas was off by 0.38 eV on average (70% of their mean size), and too low in 16. Against seven measured activation energies of eliminations from silanes, halodisilanes and germanes in the gas, r²SCAN+rVV10 with zero-point terms was off by 0.18 eV on average (8%), and missed our mark on the changes between like reactions (0.28 eV off, or about 100% of their mean size). On those molecules ωB97M-V (7%) and CCSD(T) (5%) met our marks. The highest step of one atom's removal didn't predict the measured activation energies of eight whole etches of Si and SiO₂, and missed our mark. Three of those, all by halogens or their atoms, had a stage for which no path to a stable product was found, and the other five were off by 0.8 eV on average (about 80%). These checks, and any counts of repeated searches, are from calculations in our DFT code, another code. The quickest 26 of 28 steps that were searched afresh in both codes had the same sort of outcome, though in one a search found only a part of the path. Their r²SCAN+rVV10 barriers and other energies differed by a mean 0.018 eV (under 2%), and by at most 0.05 eV but for two reaction energies (0.13 and 0.28 eV), whose searches probably found different products. The other 2 weren't compared. RPBE has no dispersion term, so can put a state that dispersion binds, as it does a large adsorbed molecule, far too high. The methods' agreement is therefore also counted without it. A value “on a cluster” is a hybrid's on the slab, corrected to the named method on a cluster that is cut from it, and so isn't independent of that hybrid's."]}, {"quantity": "the reaction energy, in eV", "methods_and_checks": ["Plane-wave PAW DFT on slabs in VASP 6.6.1, with no zero-point terms. A learned potential proposed the structures, r²SCAN+rVV10 converged them, and any other method is a single point on those. Where 17 saddles from the same search were set against experiments, mostly for small molecules on silicon and metals, r²SCAN+rVV10's energy from the gas was off by 0.38 eV on average (70% of their mean size), and too low in 16. Against seven measured activation energies of eliminations from silanes, halodisilanes and germanes in the gas, r²SCAN+rVV10 with zero-point terms was off by 0.18 eV on average (8%), and missed our mark on the changes between like reactions (0.28 eV off, or about 100% of their mean size). On those molecules ωB97M-V (7%) and CCSD(T) (5%) met our marks. The highest step of one atom's removal didn't predict the measured activation energies of eight whole etches of Si and SiO₂, and missed our mark. Three of those, all by halogens or their atoms, had a stage for which no path to a stable product was found, and the other five were off by 0.8 eV on average (about 80%). These checks, and any counts of repeated searches, are from calculations in our DFT code, another code. The quickest 26 of 28 steps that were searched afresh in both codes had the same sort of outcome, though in one a search found only a part of the path. Their r²SCAN+rVV10 barriers and other energies differed by a mean 0.018 eV (under 2%), and by at most 0.05 eV but for two reaction energies (0.13 and 0.28 eV), whose searches probably found different products. The other 2 weren't compared. RPBE has no dispersion term, so can put a state that dispersion binds, as it does a large adsorbed molecule, far too high. The methods' agreement is therefore also counted without it. A value “on a cluster” is a hybrid's on the slab, corrected to the named method on a cluster that is cut from it, and so isn't independent of that hybrid's."], "members": [{"member": "-4", "note": "It's to the lowest product found, which is at another bond or site than the path. The path's own is +0.15 eV in r²SCAN+rVV10.", "r²SCAN+rVV10": -0.52, "HSE06-D3(BJ)": -0.36, "rev-vdW-DF2": -0.42, "RPBE": -0.11}, {"member": "-2", "note": "Its own record lists a doubt. It's to the lowest product found, which is at another bond or site than the path. The path's own is +0.10 eV in r²SCAN+rVV10.", "r²SCAN+rVV10": -0.49, "HSE06-D3(BJ)": -0.31, "rev-vdW-DF2": -0.39, "RPBE": -0.07}, {"member": "2", "note": "Its own record lists a doubt. It's to the lowest product found, which is at another bond or site than the path. The path's own is -0.20 eV in r²SCAN+rVV10.", "r²SCAN+rVV10": -0.45, "HSE06-D3(BJ)": -0.29, "rev-vdW-DF2": -0.34, "RPBE": -0.05}, {"member": "4", "note": "Its own record lists a doubt. It's to the lowest product found, which is at another bond or site than the path. The path's own is -0.41 eV in r²SCAN+rVV10, from a higher form of the surface. This value counts from a form of the surface 0.06 eV below the prepared one in r²SCAN+rVV10. ", "r²SCAN+rVV10": -0.49, "HSE06-D3(BJ)": -0.35, "rev-vdW-DF2": -0.37, "RPBE": -0.03}], "agreement": {"margin": 0.03, "all methods but RPBE": {"on_each_member's_sign": {"agree": 4, "disagree": 0}, "on_each_pair's_order": {"agree": 1, "disagree": 0, "too_close_to_tell": 5}}, "all methods": {"on_each_member's_sign": {"agree": 3, "disagree": 0, "too_close_to_tell": 1}, "on_each_pair's_order": {"agree": 1, "disagree": 1, "too_close_to_tell": 4}}, "HSE06-D3(BJ) against r²SCAN+rVV10": {"on_each_member's_sign": {"agree": 4, "disagree": 0}, "on_each_pair's_order": {"agree": 2, "disagree": 0, "too_close_to_tell": 4}, "mean_difference": 0.16, "mean_absolute_difference_as_percent_of_the_mean_size": 32.8, "mean_absolute_difference_in_changes_between_members_as_percent_of_their_mean_size": 57.1}, "rev-vdW-DF2 against r²SCAN+rVV10": {"on_each_member's_sign": {"agree": 4, "disagree": 0}, "on_each_pair's_order": {"agree": 2, "disagree": 0, "too_close_to_tell": 4}, "mean_difference": 0.107, "mean_absolute_difference_as_percent_of_the_mean_size": 22.1, "mean_absolute_difference_in_changes_between_members_as_percent_of_their_mean_size": 33.3}, "RPBE against r²SCAN+rVV10": {"on_each_member's_sign": {"agree": 3, "disagree": 0, "too_close_to_tell": 1}, "on_each_pair's_order": {"agree": 1, "disagree": 0, "too_close_to_tell": 5}, "mean_difference": 0.422, "mean_absolute_difference_as_percent_of_the_mean_size": 86.7, "mean_absolute_difference_in_changes_between_members_as_percent_of_their_mean_size": 90.5}}}]}